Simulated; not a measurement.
{"formula": "Sr2Mg4Sn3Bi", "space_group": "P-4m2", "property": "relaxed structure and formation energy", "method": {"name": "r²SCAN", "program": "dft", "known_error": "On alloys and other crystals with few anions or none in our tests, it missed measured formation enthalpies by 0.05 eV per atom and volumes by 1.5% on average. Its competing phases and elements may have used any of our builds. Put on one zero, their energies agreed within 0.13 meV per atom in nine of ten, but about one magnetic run in fifty ended in another state."}, "notes": ["A learned potential took the relaxation's first steps, and DFT finished it. No distortion of lower symmetry was looked for, except any that an order of spins or orbitals brings, so the crystal may be unstable against one.", "The values with spin–orbit coupling rest on a further run, with no atom moved. All the others leave it out.", "The hull is built from a list of measured and predicted phases of these elements, in the same method. Most of those were relaxed by a learned potential and then loosely by DFT, which in a few left the potential's cell as it was.", "Without spin–orbit coupling, which lowers free atoms of Tl, Pb, Bi and Po, the cohesive energy is too high.", "The states at the Fermi level are averaged over about 0.1 eV.", "A label such as Mg1 counts that element's sites, in the structure's order.", "Our list of phases has no other structure of this formula, so none was compared.", "r²SCAN puts grey tin, the reference for Sn, about 0.1 eV per atom too far below white tin, the metal (against the real difference in Mehl et al., arXiv:2010.07168). So a metal's formation energy can be about 0.1 eV too high for each Sn atom, as our fit to measured intermetallics also finds, with a wide scatter. That changes its energy above the hull only where elemental Sn is a competing phase."], "values": {"formation_energy_eV_per_atom": -0.495, "energy_above_hull_meV_per_atom": 75, "cohesive_energy_eV_per_atom": 2.74, "band_gap_eV": 0.0, "states_at_fermi_level_per_eV_per_atom": 0.1, "unenhanced_sommerfeld_coefficient_mJ_per_K2_per_mol_of_atoms": 0.25, "density_g_per_cm3": 4.84, "volume_Å3_per_atom": 28.75, "magnetic_order": "none", "formation_energy_with_spin_orbit_eV_per_atom": -0.491, "band_gap_with_spin_orbit_eV": 0.0, "states_at_fermi_level_with_spin_orbit_per_eV_per_atom": 0.11, "dimensions_of_bonding": 3, "is_polar": false, "nearest_neighbours_Å": {"Mg–Sn": 2.74, "Mg–Bi": 2.93, "Sr–Mg": 3.73}, "neighbours": {"Sr": "8 Mg (4 at 3.73 and 4 at 3.87 Å), 6 Sn (4 at 3.73 and 2 at 3.86 Å) and 2 Bi at 3.86 Å [1 more Sn at 4.62 Å]", "Mg1 and Mg2": "4 Sn at 2.94 Å, 4 Mg at 3.47 Å and 4 Sr at 3.87 Å", "Mg3": "3 Sn (1 at 2.74 and 2 at 2.93 Å), 2 Bi at 2.93 Å and 4 Sr at 3.73 Å", "Sn1": "4 Mg at 2.93 Å, 4 Bi at 3.47 Å and 4 Sr at 3.86 Å [distorted cuboctahedron]", "Sn2": "5 Mg (1 at 2.74 and 4 at 2.94 Å) and 4 Sr at 3.73 Å", "Bi": "4 Mg at 2.93 Å, 4 Sn at 3.47 Å and 4 Sr at 3.86 Å [distorted cuboctahedron]"}, "lowest_mixture_of_other_formulas": [{"formula": "SrMg2Sn2", "space_group": "I4/mmm", "share_of_atoms": 0.75, "formation_energy_eV_per_atom": -0.506, "structure_is_from": "OQMD"}, {"formula": "SrMg2Bi2", "space_group": "P-3m1", "share_of_atoms": 0.25, "formation_energy_eV_per_atom": -0.76, "structure_is_from": "the Materials Project"}], "energy_above_that_mixture_meV_per_atom": 75}, "structure": {"cell": {"a": 4.905, "c": 11.948}, "sites": [["Sr", "2g", 0, 0.5, 0.2508], ["Mg", "1a", 0, 0, 0], ["Mg", "1b", 0.5, 0.5, 0], ["Mg", "2g", 0, 0.5, 0.6349], ["Sn", "1c", 0.5, 0.5, 0.5], ["Sn", "2g", 0, 0.5, 0.8642], ["Bi", "1d", 0, 0, 0.5]], "relaxed_in": "r²SCAN", "before_relaxation": {"source": "a calculated one from the Alexandria database", "space_group": "P-4m2", "cell": {"a": 4.934, "c": 12.035}, "sites": [["Sr", "2g", 0, 0.5, 0.2513], ["Mg", "1a", 0, 0, 0], ["Mg", "1b", 0.5, 0.5, 0], ["Mg", "2g", 0, 0.5, 0.6356], ["Sn", "1c", 0.5, 0.5, 0.5], ["Sn", "2g", 0, 0.5, 0.8645], ["Bi", "1d", 0, 0, 0.5]]}}, "notes_on_the_results": {"notes": ["The formation energy is relative to fcc Sr (ferromagnetic in r²SCAN, unlike the real metal; the moments lower that metal by about 8 meV per Sr atom), hcp Mg, grey Sn and rhombohedral Bi.", "No moments survive from a start with parallel spins."]}, "run_times": {"relaxation_and_ground_state": ["The learned potential PET-MAD, first guess at the structure, which DFT may not use (10 atoms): 17 s on 4 vCPUs (AMD EPYC).", "r²SCAN single point, 4 runs (10 atoms): from 12 s (100 k-points, light settings) to 22 s (294 k-points) on 4 vCPUs (AMD EPYC), summing to 67 s.", "r²SCAN relaxation (10 atoms, 128 k-points, 4 steps): 11 s on 16 vCPUs (AMD EPYC).", "r²SCAN single point with band energies (10 atoms, 192 k-points, bands at 102 k-points): 17 s on 16 vCPUs (AMD EPYC).", "r²SCAN single point with density of states (10 atoms, 72 k-points, 576-point k-mesh for the density of states): 30 s on 4 vCPUs (AMD EPYC).", "r²SCAN+SOC single point with density of states (10 atoms, 72 k-points, 576-point k-mesh for the density of states): 33 s on 16 vCPUs (AMD EPYC).", "Together these used 24 vCPU-minutes."]}}